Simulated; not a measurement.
{"formula": "Sr4MgIn", "space_group": "C2/c", "property": "electric field gradients and quadrupole couplings", "method": {"name": "r²SCAN", "program": "dft", "known_error": "In our tests on 74 crystals, none a known magnet or with a U, 83 quadrupole couplings lay typically 10% from the measured ones, but small ones can be far off, and in four salts with nearly degenerate d orbitals Fe's Mössbauer splittings were mostly 1.6 to 3 times too large."}, "notes": ["The gradients are for atoms at rest. Vzz is the tensor's principal value of largest size. A coupling is the size of eQVzz/h, for the isotope's tabulated quadrupole moment Q (Stone, IAEA, INDC(NDS)-0833, 2021). A site's number counts its element's sites in the structure's order.", "Spin–orbit coupling is left out, which can move the gradients at and beside In. In our tests it moved some heavy elements' by next to nothing, and Bi's in Bi₂Se₃ by over half."], "caution": "Some of these results are doubtful; see the notes after them.", "values": {"sites": {"Sr1": {"Vzz_1e21_V_per_m2": 3.65, "asymmetry": 0.9, "isotope": "87Sr", "quadrupole_coupling_size_MHz": 27.0, "highest_NQR_line_MHz": 4.18}, "Sr2": {"Vzz_1e21_V_per_m2": -4.79, "asymmetry": 0.9, "isotope": "87Sr", "quadrupole_coupling_size_MHz": 35.3, "highest_NQR_line_MHz": 5.47}, "Mg": {"Vzz_1e21_V_per_m2": null}, "In": {"Vzz_1e21_V_per_m2": 9.94, "asymmetry": 0.55, "Vzz_axis": "at 64° to its shortest bond (to Sr)", "isotope": "115In", "quadrupole_coupling_size_MHz": 185, "highest_NQR_line_MHz": 30.1}}}, "structure": {"cell": {"a": 10.828, "b": 15.878, "c": 7.485, "beta": 123.45}, "sites": [["Sr", "8f", 0.1362, 0.1866, 0.103], ["Sr", "8f", 0.1851, 0.4428, 0.2563], ["Mg", "4e", 0, 0.0032, 0.25], ["In", "4e", 0, 0.6356, 0.25]], "relaxed_in": "r²SCAN", "starting_structure": "a calculated one from the Alexandria database"}, "ground_state": {"method": "r²SCAN", "program": "dft", "energy_above_hull_meV_per_atom": 87, "magnetic_order": "ferromagnetic", "kind_of_order_is_decided_in_this_method": false}, "notes_on_the_results": {"notes": ["The run for the nuclei lost most of the crystal's weak moments, so its values aren't those of the magnetic state.", "In 10²¹ V/m², Vzz comes out as +0.66 (asymmetry 0.06) at Mg. That isn't given as a value, since it changes much with the k-points.", "At In, a coarser mesh of k-points changes the gradient by 11%.", "By Löwdin's projections, In's p orbital along the axis of Vzz holds 0.86 electrons, and the two across it 0.98 each on average. These counts move charge from anions to cations, so they compare only between sites with like neighbours, and to about 0.03 electron. In our tests an imbalance of under 0.2 electron followed the gradient poorly.", "At Sr1 and Sr2, a coarser mesh of k-points may change the gradient by up to a quarter, or by 0.04 × 10²¹ V/m² where it is small.", "Where the asymmetry is near 1, Vzz's sign and axis say little.", "The remaining notes are on the crystal's structure and ground state.", "Another structure of this formula, one from Alexandria in space group P4/mmm, lies 38 meV per atom below the crystal.", "The magnetic order is undecided, since a rougher run with opposed spins, which are slight within the atomic spheres, ended near or below parallel spins and wasn't followed up. DFT often gives a metal weak moments that the real one lacks, so this one's may not be real."]}, "run_times": {"this_property": ["r²SCAN single point with electric field gradients, 2 runs (12 atoms, spin-polarised): 16 min (360 k-points) and 19 min (175 k-points) on 16 vCPUs (Intel Xeon).", "r²SCAN single point, 2 runs (12 atoms, 160 k-points, spin-polarised): 2.6 to 5.0 min each on 16 vCPUs (Intel Xeon).", "Together these used 11 vCPU-hours."]}}